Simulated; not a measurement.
{"formula": "Rb2S2", "space_group": "P-62m", "property": "point defect", "of": {"defect": "S vacancy", "site": ["S", "2e", 0, 0, 0.3228]}, "method": {"name": "DD-RSH-CAM supercell at one k-point, with the atoms held where r²SCAN+rVV10 left them after a search in PBEsol, and corrected for its size", "program": "VASP 6.6.1, with our DFT code for the band gap and the permittivities, and pydefect 0.10.1 for the correction", "known_error": "Seven anion vacancies' levels were 0.2 eV from measured ones on average."}, "notes": ["Only the nearest neighbours are listed, so longer bonds may be left out.", "The remaining notes are on the crystal's structure and ground state.", "The gap in r²SCAN+rVV10 is typically 20 to 30% too narrow, by our tests."], "caution": "Some of these results are doubtful; see the notes after them.", "structure": {"cell": {"a": 8.855, "c": 5.981}, "sites": [["Rb", "3f", 0.3054, 0, 0], ["Rb", "3g", 0.6408, 0, 0.5], ["S", "2e", 0, 0, 0.3228], ["S", "4h", "1/3", "2/3", 0.1786]], "relaxed_in": "r²SCAN+rVV10", "starting_structure": "a calculated one from the Materials Project"}, "values": {"host_band_gap_eV": 4.3, "stable_charges": [0], "transition_levels": []}, "ground_state": {"method": "r²SCAN+rVV10", "program": "our DFT code", "energy_above_hull_meV_per_atom": 0, "magnetic_order": "none"}, "notes_on_the_results": {"notes": ["Charges from +2 to −2 were calculated, in a supercell of 48 atoms whose images lie 10.7 Å apart. There, at one mean-value k-point, away from Γ, VASP relaxed eight defect structures with PBEsol, and then, with r²SCAN+rVV10, the best at each charge that the defect held. A relaxation stops, often at its first step in the second functional, once it is predicted to gain under 4 meV more in the first or 8 meV in the second, and that gain is counted. One that runs out of steps may have up to 50 meV left. The size correction (after Kumagai and Oba) uses a static permittivity of 4.7 to 6.4 by axis. Of two sites it is on the one that is lowest at a charge of 0, by 0.27 eV in PBEsol. Its other charges were started only there, and on another site its levels may differ.", "VASP then ran DD-RSH-CAM on two of the defect's structures and on the perfect cell, with the atoms held. Those are the states that were stable in r²SCAN or might become so, and the hybrid hasn't tested any other charge. The valence-band top is the perfect cell's highest level, moved by r²SCAN's step from its k-point to the true top, and the gap of 4.3 eV is DD-RSH-CAM's by our DFT code. DD-RSH-CAM's share of exact exchange falls from 100% at short range to 34% at long range, which is the inverse of the crystal's electronic permittivity, and is half way between at 0.4 Å.", "The defect is neutral at every Fermi level, with no level found in the gap. No positive state was found to be stable in the gap. No negative state was found to be stable in the gap.", "Counting from the valence-band top, the study from r²SCAN+rVV10's energies, in HSE06's gap of 2.7 eV, has no level in the gap.", "At a charge of 0, one S atom nearby moves 1.0 Å, to lie between two empty sites, and then has 9 Rb at 3.32 to 3.77 Å.", "In DD-RSH-CAM some of the charge is in a band at a charge of −1, so that state is left out.", "Another form of this crystal is 1 meV per atom lower, so this one may be unstable to a distortion that this supercell can't hold."]}, "run_times": {"this_property": ["Our DFT code, r²SCAN DFPT permittivity and Born charges with their ground state (12 atoms, 45 k-points, further k-points of its own for the field's response): 17 s on 16 vCPUs (AMD EPYC).", "Our DFT code, RPA@r²SCAN dielectric matrix at one q-point with its ground state (12 atoms, 2 k-points, 1,694 empty bands, 150 eV screening cutoff): 53 s on 16 vCPUs (AMD EPYC).", "Our DFT code, DD-RSH-CAM single point (12 atoms, 36 k-points): 57 s on 16 vCPUs (AMD EPYC).", "Our DFT code, r²SCAN single point, 2 runs (12 atoms): 10 s (36 k-points) and 16 s (175 k-points) on 4 vCPUs (AMD EPYC).", "Our DFT code, r²SCAN single point with band energies (12 atoms, 36 k-points, bands at 45 k-points): 9 s on 16 vCPUs (AMD EPYC).", "Our DFT code, r²SCAN single point with band energies, 2 runs (12 atoms, 36 k-points): 13 s (bands at 13 k-points) and 15 s (bands at 11 k-points) on 4 vCPUs (AMD EPYC).", "Our DFT code, HSE06 single point (12 atoms, 36 k-points): 38 s on 16 vCPUs (AMD EPYC).", "Our DFT code, r²SCAN single point with band energies (12 atoms, 80 k-points, bands at 4 k-points): 12 s on 4 vCPUs (AMD EPYC).", "Our DFT code, r²SCAN DFPT Γ-point phonons, permittivity and Born charges with their ground state (12 atoms, 45 k-points, further k-points of its own for the field's response): 40 s on 16 vCPUs (AMD EPYC).", "pydefect, finite-size charge corrections, 8 runs: 2 to 4 s each on 4 vCPUs, summing to 18 s.", "Its runs, timed or not, include those on the perfect crystal, and the semilocal search for the defect's structures."]}}